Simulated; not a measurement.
{"film": "amorphous Si₂N₂O", "gas": "N₂", "method": "Plane-wave PAW DFT in VASP 6.6.1, at Γ, in fixed periodic cells with one neutral molecule or atom of the gas. The learned potential PET-MAD-S 1.6, with D3, proposed the sites and paths, and chose the optimiser's steps. Any structure here was then relaxed on r²SCAN+rVV10's own forces, with a cutoff of 400 eV and VASP's standard PAW datasets for most non-metals. Those settings also gave the vibrations, and leave multiple bonds such as N₂'s about 1% too long. Energies are single points at those structures, with more accurate datasets and a cutoff of 600 eV, in r²SCAN+rVV10, rev-vdW-DF2, PBE0-D3(BJ) and r²SCAN. The last lacks long-range dispersion, and any of them may prefer another site or path than the first's. Spin is assumed to be absent. Energies have no zero-point or thermal term, unless they say so.", "cells": "The film is modelled by 6 periodic cells, with no surface, which were chosen from 32 for a low energy, a wide gap and few dangling bonds. First the learned potential PET-MAD-S 1.6 quenched 1 from the melt at a median of about 60 K/ps, with springs to keep hot anions from pairing; learned NEP potentials quenched 5 from the melt at a median of about 4 K/ps and a chosen density, with springs against gas molecules, and the learned PET-MAD-S 1.6 annealed those. r²SCAN, in an earlier build of our DFT code, then aged each by keeping whichever of over 100 local disturbances lowered it, and r²SCAN+rVV10 relaxed it to zero stress. This case tried 5 of them, with their atoms relaxed again in VASP.", "check_against_measurements": "This case has no verdict of its own. r²SCAN+rVV10's medians, with zero-point energy, were compared with measurements by marks that were set beforehand. Plain, melt-quenched amorphous SiO₂ passes, against silica glass. For He, Ne, H₂, O₂, Ar and N₂ the barriers to diffusion are off by 0.11 eV (14%) on average, and the permeabilities, at 200 to 1,000 °C, by a factor of 5. With Kr too, the permeabilities' activation energies are off by 0.16 eV (19%). Ar's barriers are too high, and O₂'s and N₂'s too low. SiO₂ of ordinary density that was built by bond switching is too open: its permeabilities are about 30 times too high, and their activation energies just miss their mark of 25%. A looser set of four barriers to diffusion, whose real films may differ from these cells, is off by 44%, and misses its mark of 35%. He's in amorphous ZrSiO₄ is within 1%, and water's is too low by under 10% in SiO₂ and by about a quarter in porous SiCOH, but H₂'s in hydrogenated carbon is six times too high. Against membranes that probably have pores or defects, with no mark, the activation energies of He and H₂ in SiC:H are six to eight times too high, and in the most methylated SiCOH, He's is about 20% too high and CO₂'s a third of the measured one. So a deposited film may pass a gas far more easily than these cells do.", "known_errors": "These are of the barrier to permeation in r²SCAN+rVV10, with percentages of the values' mean size. A case's cells scatter by 0.42 eV (37%) on average, as a standard deviation, so a median of five is itself rough. In cells of 22 films, nearly all of light elements, eight k-points or single points in a second code (our DFT code) each moved it by under 0.01 eV (under 1%) on average. Relaxing at the final settings moved it by 0.02 eV (1%), mostly through one cell that fell by a fifth. In the learned potential, eight copies of the cell with one molecule lowered it by 0.04 eV (3%) on average, and by up to 0.12 eV, in the 20 that converged. A harder search from another seed gave the same value, to 0.03 eV, in 24 of 28 cells, a lower one in two, a higher one in one, and no path in one. ", "film_alone": {"atoms_in_a_cell": {"N": 44, "O": 22, "Si": 44}, "density_g_per_cm3": 2.83, "median_gap_at_Γ_eV": {"r²SCAN+rVV10": 3.74, "rev-vdW-DF2": 3.25, "PBE0-D3(BJ)": 5.47, "r²SCAN": 3.81}}, "definitions": "A cell's path is the lowest that was found on which the gas can go on without end, in any one direction, through the periodic film. A window is a narrow place between two voids, and a top is a maximum of the energy along a path. The barrier to permeation is the highest top's energy minus the free gas's, and is negative where the whole path lies below that. The barrier to diffusion is that top's energy minus the cell's lowest site's, for a gas that has come to equilibrium among the sites. The gas has to stay whole, with no new covalent bond, though it may bind to a metal's ion, and H₂O, NH₃, HF and H₂ to any cation. Nothing here includes pinholes, cracks, grain boundaries, pores wider than a cell or transport after a reaction, any of which can carry far more in a real film. The potential searched the windows, dropping any hop in which the gas reacts, and it alone shows that a path joins up. DFT converged those of its tops that could be the highest, and their rivals, and then relaxed to both sides of the highest. A ring is a loop of the film's bonds at that top. The gas is followed in straight lines from the top to the minima on both sides, and may cross the smallest ring well before or after the top, which counts only if that ring is still whole. A larger ring is also named if one was found around the gas at the top. A top's lowest vibration is taken for the one along the path, and is left out. The gas's vibrations are harmonic, with the film held. One whose force constant is negative or under 0.05 eV/Å² is listed as soft, and is raised to that wherever it's used. The film's strain energy is that of its atoms as they stand, with the gas taken away, minus the relaxed film's. Two of the film's atoms count as bonded up to 0.33 Å beyond their covalent radii's sum, but not a metal to a metal, Si or Ge, nor two cations that only share an edge. A bond is listed as broken or made only if their distance also changes by more than 0.5 Å.", "cells_with_a_value": 5, "doubts": ["Some of these results are doubtful; see the notes after them."], "median_barrier_to_permeation_eV": {"r²SCAN+rVV10": 4.39, "rev-vdW-DF2": 4.25, "PBE0-D3(BJ)": 4.44, "r²SCAN": 4.74}, "methods_with_dispersion_agree_on_that": {"on_the_sign": true, "spread_eV": 0.19, "as_a_percent_of_r²SCAN+rVV10's": 4}, "median_barrier_to_diffusion_eV": {"r²SCAN+rVV10": 3.81, "rev-vdW-DF2": 3.6, "PBE0-D3(BJ)": 3.86, "r²SCAN": 3.82}, "r²SCAN+rVV10's_medians_with_the_gas's_zero-point_energy_eV": {"permeation": 4.46, "diffusion": 3.83}, "rough_permeability": {"about": "By transition-state theory at each cell's highest top alone: (kT/h) × (q_top/q_gas) × exp(−E/kT) × L²/(3V) ÷ RT. E is the barrier to permeation with no zero-point energy, L the path's repeat and V the cell's volume. q_top is the partition function of the gas's vibrations there, less the lowest, and q_gas the free ideal gas's in a unit volume, both from the bottoms of their wells. Every method takes r²SCAN+rVV10's vibrations. For a dilute gas, the flux through a film is this times the difference in pressure, divided by the thickness. It leaves out other paths and tops, tunnelling, the film's own motion and any change in the film on heating. It's therefore uncertain by a power of ten at best, and by many where the barrier is high, the film is cold or the cells differ.", "median_log10_of_mol_per_m_s_Pa": {"25 °C": {"r²SCAN+rVV10": -90.7, "rev-vdW-DF2": -88.3, "PBE0-D3(BJ)": -91.5, "r²SCAN": -96.7}, "200 °C": {"r²SCAN+rVV10": -62.9, "rev-vdW-DF2": -61.4, "PBE0-D3(BJ)": -63.4, "r²SCAN": -66.6}, "400 °C": {"r²SCAN+rVV10": -48.7, "rev-vdW-DF2": -47.7, "PBE0-D3(BJ)": -49.1, "r²SCAN": -51.4}, "900 °C": {"r²SCAN+rVV10": -34.3, "rev-vdW-DF2": -33.7, "PBE0-D3(BJ)": -34.6, "r²SCAN": -35.9}}, "r²SCAN+rVV10's_in_each_cell": {"25 °C": [-98.0, -90.7, -126.3, -82.1, -71.2], "200 °C": [-67.7, -62.9, -85.4, -57.6, -50.7], "400 °C": [-52.3, -48.7, -64.6, -45.1, -40.3], "900 °C": [-36.6, -34.3, -43.5, -32.4, -29.6]}}, "by_cell": {"cell 1": {"search": "The potential tried 72 windows and relaxed 20 hops among 14 sites, in 20,897 force calls. The path repeats after 10.8 Å. DFT was run at 1 of its 5 tops, and at 0 of rival paths.", "highest_top": {"energy_above_the_free_gas_eV": {"r²SCAN+rVV10": 4.79, "rev-vdW-DF2": 4.73, "PBE0-D3(BJ)": 4.74, "r²SCAN": 5.12}, "r²SCAN+rVV10": {"it_is": "a converged saddle", "zero-point_energy_above_the_free_gas's_eV": 0.08, "gas's_wavenumbers_per_cm": [260, 320, 430, 480, 2300], "gas's_bonds_Å": [1.127], "nearest_contacts_Å": "N···O 2.18, N···N 2.26, N···N 2.41, N···Si 2.46, N···O 2.51, N···Si 2.58", "gas's_Bader_charge": -0.21, "from_its_centre_to_the_untouched_film's_nearest_atom_Å": 1.87, "film's_largest_move_Å": "N 0.51", "film's_strain_energy_eV": 1.5, "film's_bonds_changed": "none", "gas's_atoms_from_its_centre_Å": "N 0.11 -0.46 -0.30; N -0.11 0.46 0.30", "film's_atoms_within_4_Å_of_that_centre": "O -0.50 -0.56 2.19; N -2.29 -0.51 -0.17; N 1.96 0.33 -1.33; Si -1.63 0.54 -1.71; N -0.30 1.65 -2.00; Si -1.90 -1.09 1.49; Si 1.27 1.95 -1.28; Si 0.94 -1.36 2.17; Si 2.80 -0.16 0.12; O 1.38 2.47 0.28; N 2.32 -0.48 1.76; N 1.16 -2.65 0.99; O -1.60 -0.60 -2.88; Si 1.70 -0.73 -2.81; N -1.60 -2.78 1.47; Si -3.56 0.57 -0.18; N -2.97 1.62 -1.47; O 1.74 -2.30 -2.37; N 3.64 1.31 0.54; Si 2.67 2.54 1.31; N 3.59 -1.62 -0.36; Si -0.17 -3.75 1.27"}}, "barrier_to_diffusion_eV": {"r²SCAN+rVV10": 4.61, "rev-vdW-DF2": 4.46, "PBE0-D3(BJ)": 4.55, "r²SCAN": 4.6}, "the_step_across_that_top_in_r²SCAN+rVV10": {"gas's_move_Å": 6.1, "film's_largest_move_Å": 0.3, "smallest_ring_found_that_the_gas_passes_through": "Si₅N₄O", "top_above_the_minima_on_its_two_sides,_at_the_relaxations'_settings_eV": [3.37, 4.62]}}, "cell 2": {"search": "The potential tried 73 windows and relaxed 42 hops among 19 sites, in 31,351 force calls. The path repeats after 15.6 Å. DFT was run at 2 of its 7 tops, and at 2 of rival paths.", "highest_top": {"energy_above_the_free_gas_eV": {"r²SCAN+rVV10": 4.39, "rev-vdW-DF2": 4.25, "PBE0-D3(BJ)": 4.44, "r²SCAN": 4.74}, "r²SCAN+rVV10": {"it_is": "a converged saddle", "zero-point_energy_above_the_free_gas's_eV": 0.07, "gas's_wavenumbers_per_cm": [230, 260, 330, 480, 2400], "gas's_bonds_Å": [1.116], "nearest_contacts_Å": "N···O 2.27, N···N 2.28, N···Si 2.40, N···O 2.45, N···Si 2.55, N···Si 2.57", "gas's_Bader_charge": -0.14, "from_its_centre_to_the_untouched_film's_nearest_atom_Å": 1.54, "film's_largest_move_Å": "O 0.77", "film's_strain_energy_eV": 1.8, "film's_bonds_changed": "none", "gas's_atoms_from_its_centre_Å": "N -0.35 0.09 -0.42; N 0.35 -0.09 0.42", "film's_atoms_within_4_Å_of_that_centre": "N 1.28 1.65 -0.76; O -0.41 -2.21 0.10; O -2.18 -0.25 1.18; Si -1.94 -1.70 0.44; Si 0.91 0.79 -2.34; N -0.38 2.14 1.68; Si 0.74 2.66 0.48; Si -1.98 1.34 1.50; Si 0.62 -2.48 1.35; N 0.88 -0.94 -2.77; N -2.23 2.33 0.16; O -2.68 -1.59 -0.96; N -0.19 -1.88 2.75; N -0.27 1.76 -3.08; N 2.35 -2.55 1.00; O -0.94 0.62 3.46; Si 2.68 2.29 -1.40; N 2.50 1.27 -2.76; O 2.12 3.06 1.32; Si 0.05 -0.64 3.92"}}, "barrier_to_diffusion_eV": {"r²SCAN+rVV10": 3.81, "rev-vdW-DF2": 3.55, "PBE0-D3(BJ)": 3.86, "r²SCAN": 3.82}, "the_step_across_that_top_in_r²SCAN+rVV10": {"gas's_move_Å": 4.5, "film's_largest_move_Å": 0.3, "smallest_ring_found_that_the_gas_passes_through": "Si₆N₄O₂", "larger_ring_found_around_the_gas_at_the_top": "Si₇N₅O₂", "top_above_the_minima_on_its_two_sides,_at_the_relaxations'_settings_eV": [1.75, 3.75]}}, "cell 3": {"search": "The potential tried 72 windows and relaxed 26 hops among 11 sites, in 27,750 force calls. The path repeats after 15.5 Å. DFT was run at 1 of its 4 tops, and at 1 of rival paths.", "highest_top": {"energy_above_the_free_gas_eV": {"r²SCAN+rVV10": 6.49, "rev-vdW-DF2": 6.38, "PBE0-D3(BJ)": 6.37, "r²SCAN": 6.82}, "r²SCAN+rVV10": {"it_is": "a converged saddle", "zero-point_energy_above_the_free_gas's_eV": 0.08, "gas's_wavenumbers_per_cm": [240, 300, 390, 500, 2360], "gas's_bonds_Å": [1.12], "nearest_contacts_Å": "N···O 2.19, N···N 2.28, N···Si 2.51, N···N 2.51, N···Si 2.52, N···Si 2.53", "gas's_Bader_charge": -0.18, "from_its_centre_to_the_untouched_film's_nearest_atom_Å": 1.04, "film's_largest_move_Å": "O 1.15", "film's_strain_energy_eV": 3.25, "film's_bonds_changed": "none", "gas's_atoms_from_its_centre_Å": "N -0.05 -0.28 0.48; N 0.05 0.28 -0.48", "film's_atoms_within_4_Å_of_that_centre": "O 0.73 1.64 1.20; N -1.96 -0.40 -1.33; Si -1.22 -1.92 -1.01; N 0.41 -2.01 -1.51; Si -0.83 1.82 1.66; Si 2.09 0.65 1.44; N 2.42 -1.00 0.63; N -1.29 -2.46 0.65; Si 1.78 -2.23 -0.47; N -2.36 1.54 0.71; O 1.72 0.08 -2.37; Si -3.05 0.23 -0.20; Si 0.77 -1.13 -2.94; O -2.28 -0.60 2.49; Si -1.91 0.11 -2.93; N -0.74 1.13 3.29; Si -2.61 -1.87 1.58; N 3.06 1.88 0.66; O -0.67 -0.70 -3.56; N 2.15 0.45 3.06; N -0.72 3.52 1.24; O -3.60 -1.10 0.53; N 1.32 -3.66 0.45; N -1.74 3.23 -1.47; Si 2.52 3.03 -0.59; Si -0.32 -3.87 0.94"}}, "barrier_to_diffusion_eV": {"r²SCAN+rVV10": 6.24, "rev-vdW-DF2": 6.04, "PBE0-D3(BJ)": 6.14, "r²SCAN": 6.23}, "the_step_across_that_top_in_r²SCAN+rVV10": {"gas's_move_Å": 6.2, "film's_largest_move_Å": 0.5, "smallest_ring_found_that_the_gas_passes_through": "Si₅N₄O", "top_above_the_minima_on_its_two_sides,_at_the_relaxations'_settings_eV": [4.75, 4.1]}}, "cell 4": {"search": "The potential tried 72 windows and relaxed 33 hops among 18 sites, in 27,169 force calls. The path repeats after 10.8 Å. DFT was run at 2 of its 7 tops, and at 2 of rival paths.", "highest_top": {"energy_above_the_free_gas_eV": {"r²SCAN+rVV10": 3.87, "rev-vdW-DF2": 3.82, "PBE0-D3(BJ)": 3.82, "r²SCAN": 4.21}, "r²SCAN+rVV10": {"it_is": "a converged saddle", "zero-point_energy_above_the_free_gas's_eV": 0.07, "gas's_wavenumbers_per_cm": [230, 280, 310, 430, 2410], "gas's_bonds_Å": [1.116], "nearest_contacts_Å": "N···N 2.33, N···O 2.35, N···N 2.53, N···Si 2.58, N···Si 2.70, N···Si 2.73", "gas's_Bader_charge": -0.14, "from_its_centre_to_the_untouched_film's_nearest_atom_Å": 1.83, "film's_largest_move_Å": "N 0.51", "film's_strain_energy_eV": 1.42, "film's_bonds_changed": "none", "gas's_atoms_from_its_centre_Å": "N -0.37 0.27 -0.32; N 0.37 -0.27 0.32", "film's_atoms_within_4_Å_of_that_centre": "N -1.52 -1.43 1.02; O 1.32 0.75 -1.87; N 1.06 2.13 0.71; Si 1.36 2.09 -0.87; Si 2.10 -0.71 -1.71; Si -0.35 2.33 1.52; N 1.02 -2.08 -1.64; Si -2.07 -1.86 -0.60; Si -2.10 -0.23 2.05; N -1.57 -1.40 -2.20; N -1.33 1.25 2.50; O -1.58 2.68 0.42; N 3.11 -0.45 -0.29; Si -0.37 -2.46 1.95; O 0.68 -3.07 0.90; O 2.38 0.05 2.72; Si -0.22 -2.26 -2.86; Si 1.35 -3.36 -0.54; O -3.54 -1.13 -0.80; N 0.58 -1.94 3.34; N 0.90 3.41 -1.73; N -3.70 0.18 1.49"}}, "barrier_to_diffusion_eV": {"r²SCAN+rVV10": 3.12, "rev-vdW-DF2": 2.91, "PBE0-D3(BJ)": 3.08, "r²SCAN": 3.12}, "the_step_across_that_top_in_r²SCAN+rVV10": {"gas's_move_Å": 5.2, "film's_largest_move_Å": 0.6, "smallest_ring_found_that_the_gas_passes_through": "Si₆N₅O", "top_above_the_minima_on_its_two_sides,_at_the_relaxations'_settings_eV": [3.13, 0.52]}}, "cell 5": {"search": "The potential tried 71 windows and relaxed 9 hops among 15 sites, in 16,475 force calls. The path repeats after 10.6 Å. DFT was run at 2 of its 2 tops, and at 0 of rival paths.", "highest_top": {"energy_above_the_free_gas_eV": {"r²SCAN+rVV10": 3.22, "rev-vdW-DF2": 3.31, "PBE0-D3(BJ)": 3.13, "r²SCAN": 3.53}, "r²SCAN+rVV10": {"it_is": "a converged saddle", "zero-point_energy_above_the_free_gas's_eV": 0.07, "gas's_wavenumbers_per_cm": [180, 240, 440, 490, 2310], "gas's_bonds_Å": [1.126], "nearest_contacts_Å": "N···O 2.18, N···N 2.33, N···N 2.42, N···Si 2.43, N···N 2.46, N···Si 2.47", "gas's_Bader_charge": -0.17, "from_its_centre_to_the_untouched_film's_nearest_atom_Å": 1.88, "film's_largest_move_Å": "O 0.45", "film's_strain_energy_eV": 0.96, "film's_bonds_changed": "none", "gas's_atoms_from_its_centre_Å": "N 0.14 -0.02 0.54; N -0.14 0.02 -0.54", "film's_atoms_within_4_Å_of_that_centre": "O 1.21 1.88 0.57; N -0.92 -2.16 0.14; Si 0.80 -2.26 -0.28; N -1.09 2.12 -0.92; Si -2.29 -1.12 -0.43; N 1.24 -1.62 -1.73; O -1.27 1.87 1.74; Si -2.22 1.84 0.38; Si 0.42 2.88 -0.41; N -3.05 0.30 0.29; N 1.79 -2.16 1.33; Si 2.75 1.50 0.73; O 3.19 0.69 -0.57; N -2.37 -1.16 -2.19; N 2.84 0.54 2.12; Si 2.38 -1.11 2.58; O 1.37 3.01 -1.71; Si -0.17 3.00 2.25; Si -1.95 -3.49 -0.03"}}, "barrier_to_diffusion_eV": {"r²SCAN+rVV10": 3.56, "rev-vdW-DF2": 3.6, "PBE0-D3(BJ)": 3.46, "r²SCAN": 3.57}, "the_step_across_that_top_in_r²SCAN+rVV10": {"gas's_move_Å": 6.2, "film's_largest_move_Å": 0.4, "smallest_ring_found_that_the_gas_passes_through": "Si₆N₅O", "top_above_the_minima_on_its_two_sides,_at_the_relaxations'_settings_eV": [3.57, 1.64]}}}, "notes_on_the_results": {"doubts": ["The gas broke up or bonded to the film in 83 of the learned potential's 1080 relaxations to a site, and in r²SCAN+rVV10's runs at 1 of 25 sites and tops. Those runs are left out. Many starts force it into tight places, so that share isn't a likelihood. Such a reaction could hold it more tightly, or carry it through in another form. A path also has to go round any hop in which it reacts, which can make the barrier far higher."]}, "run_times": ["r²SCAN+rVV10 relaxation and vibrations of the free gas, in VASP (2 atoms): 443 s on 16 vCPUs (Intel Xeon).", "single points in r²SCAN+rVV10, then rev-vdW-DF2, then r²SCAN, then PBE0-D3(BJ), in VASP, 16 runs (2 to 112 atoms): 156 to 1,944 s each on 16 vCPUs (AMD EPYC, Intel Xeon).", "r²SCAN+rVV10 relaxation of the film alone, in VASP, 10 runs (110 atoms): 142 to 386 s each on 16 vCPUs (AMD EPYC, Intel Xeon).", "the search for sites and paths with the learned potential PET-MAD-S 1.6, 5 runs (112 atoms): 2,685 to 6,351 s each on 16 vCPUs (AMD EPYC).", "r²SCAN+rVV10 relaxation of the gas at a site, in VASP, 12 runs (112 atoms): 147 to 324 s each on 16 vCPUs (AMD EPYC, Intel Xeon).", "r²SCAN+rVV10 search for the saddle at a top, in VASP, 13 runs (112 atoms): 331 to 756 s each on 16 vCPUs (AMD EPYC, Intel Xeon).", "r²SCAN+rVV10 relaxations from both sides of the highest top, in VASP, 5 runs (112 atoms): 1,111 to 1,842 s each on 16 vCPUs (AMD EPYC, Intel Xeon).", "single points in r²SCAN+rVV10, in VASP, 10 runs (110 atoms): 161 to 398 s each on 16 vCPUs (AMD EPYC, Intel Xeon).", "r²SCAN+rVV10 vibrations of the gas in the held film, in VASP, 10 runs (112 atoms): 440 to 895 s each on 16 vCPUs (AMD EPYC, Intel Xeon)."]}